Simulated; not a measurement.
{"formula": "MgPa2S5", "space_group": "Pbam", "property": "magnetic ground state among collinear orders", "method": {"name": "r²SCAN", "program": "dft", "known_error": "On compounds of Ce, Yb and the actinides in our tests, it told rightly whether a magnet has a net moment or is an antiferromagnet in 29 of 41, and gave moments to 30 of 43 that have no magnetic order. Its competing phases and elements may have used any of our builds. Put on one zero, their energies agreed within 0.13 meV per atom in nine of ten, but about one magnetic run in fifty ended in another state."}, "notes": ["The moments are spins alone, and a site's is that within a sphere whose radius is about 0.4 of its atom's shortest bond.", "The values with spin–orbit coupling rest on a further run, with no atom moved and the spins started along c. All the others leave it out.", "Few compounds of Pa have been made, so a missing competing phase is likelier than usual.", "A partly filled 5f shell has several states in r²SCAN, and a calculation can end in one that is up to 0.1 eV per atom above the lowest, with another gap and another ranking of the magnetic orders.", "The moments on protactinium are the spins alone, without the orbital moment, which opposes the spin and is usually as large or larger. The real moments on protactinium, and their order, may be quite different, or they may vanish.", "The fillings of the 5f orbitals in these states weren't compared, so some of the difference between them may not be a coupling of the spins.", "r²SCAN puts the filled 5f levels of protactinium too high and the empty ones too low, so the real gap may be much wider than r²SCAN's.", "The ground state's two gaps alone don't show whether spin–orbit coupling has inverted the bands."], "caution": "Some of these results are doubtful; see the notes after them.", "values": {"magnetic_order": "antiferromagnetic", "kind_of_order_is_decided_in_this_method": true, "net_moment_μB_per_formula_unit": 0.0, "site_moments_μB": {"Pa": [0.66, -0.66]}, "with_spin_orbit": {"sizes_of_spin_moments_μB": {"Pa": 0.56}}, "without_it_on_the_same_k_points": {"sizes_of_spin_moments_μB": {"Pa": 0.66}}, "list_of_orders": [{"order": "the ground state's order (spins opposed in all of the Pa–Pa pairs at 4.10 Å, all at 4.16 Å, all at 5.58 Å and all at 5.63 Å)", "energy_meV_per_magnetic_atom": -22}, {"order": "spins opposed in half of the Pa–Pa pairs at 4.10 Å, all at 4.16 Å, half at 5.58 Å and all at 5.63 Å", "energy_meV_per_magnetic_atom": -17.5}, {"order": "spins opposed in none of the Pa–Pa pairs at 4.10 Å, all at 4.16 Å, none at 5.58 Å and all at 5.63 Å", "energy_meV_per_magnetic_atom": -13.9}, {"order": "spins opposed in half of the Pa–Pa pairs at 4.10 Å, half at 4.16 Å, half at 5.58 Å and half at 5.63 Å", "energy_meV_per_magnetic_atom": -9.4}, {"order": "parallel spins", "energy_meV_per_magnetic_atom": 0}]}, "structure": {"cell": {"a": 7.549, "b": 11.49, "c": 3.777}, "sites": [["Mg", "2a", 0, 0, 0], ["Pa", "4h", 0.0119, 0.3199, 0.5], ["S", "2c", 0, 0.5, 0], ["S", "4g", 0.1882, 0.8092, 0], ["S", "4h", 0.1634, 0.1001, 0.5]], "relaxed_in": "r²SCAN", "starting_structure": "a calculated one from the Alexandria database"}, "ground_state": {"method": "r²SCAN", "program": "dft", "energy_above_hull_meV_per_atom": 52}, "notes_on_the_results": {"notes": ["By their coarse meshes of k-points, the list's energies can be several meV off.", "Spins are parallel out to 3.78 Å, and opposed in all of the Pa–Pa pairs at 4.10 Å and in all at 4.14 Å. The spins form alternating (110) layers, 2.3 to 4.0 Å apart. The pairs that S bridges at over 140° are Pa–S–Pa at 5.58 Å (149°) and 5.61 Å (180°), all opposed.", "This is the lowest state found from 14 collinear starts. The list's distances and energies, per Pa, are from rougher runs with fewer k-points, on the structure relaxed from parallel spins. With the two compared states relaxed and with the full k-points, this state lies 23 meV per Pa below parallel spins. The list leaves out further states, from −5.7 up."]}}